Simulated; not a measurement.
{"formula": "TiCoPdGa", "space_group": "F-43m", "property": "Bader charges", "method": {"name": "r²SCAN, with Bader's analysis of the density", "program": "our DFT code", "known_error": "In our tests on over 100 crystals, our DFT code's and VASP's mean charges of an element differed by 0.01 e in the median, and by about 0.3 e at most, in perchlorates, where our DFT code's match a calculation with all the electrons."}, "notes": ["A Bader charge is not an oxidation state: in a salt it's usually smaller, and in an alloy it also counts how the atoms share the space.", "Our own script averages the atoms' charges, and gives any maximum of the density on a bond between two like atoms of a non-metal or metalloid to those atoms.", "Electrons between the atoms, as in an electride, count as an atom's unless the density has a maximum there.", "The remaining notes are on the crystal's structure and ground state.", "r²SCAN puts the magnetic metals Cr, Fe and Co too low in energy beside many of their compounds, so one that has been made can seem unstable, most of all where that element is among its competing phases."], "caution": "The crystal's structure or ground state is in some doubt; see the notes after the results.", "values": {"mean_charges_e": {"Ti": 1.43, "Co": -0.38, "Pd": -1.15, "Ga": 0.1}, "mean_basin_volumes_Å3": {"Ti": 9.6, "Co": 13.9, "Pd": 18.4, "Ga": 13.5}}, "structure": {"cell": {"a": 6.053}, "sites": [["Ti", "4a", 0, 0, 0], ["Co", "4c", 0.25, 0.25, 0.25], ["Pd", "4d", 0.75, 0.75, 0.75], ["Ga", "4b", 0.5, 0.5, 0.5]], "relaxed_in": "r²SCAN", "starting_structure": "a calculated one from the Alexandria database"}, "ground_state": {"method": "r²SCAN", "program": "our DFT code", "energy_above_hull_meV_per_atom": 37, "magnetic_order": "antiferromagnetic"}, "notes_on_the_results": {"notes": ["The remaining notes are on the crystal's structure and ground state.", "The crystal's relaxation moved far from the starting structure.", "The crystal's relaxation began in space group I-4m2 with 4 atoms in the primitive cell, and ended within 0.03 Å of the higher symmetry of space group F-43m.", "Only some starts reach its moments, and DFT often gives such a metal moments that the real one lacks, so this one's may not be real.", "In its magnetic order, a distortion strains the crystal by up to 0.3%, which is averaged out in the structure that is given."]}, "run_times": {"this_property": ["Our DFT code, r²SCAN single point with Bader charges (8 atoms, 768 k-points, spin-polarised): 83 s on 4 vCPUs (AMD EPYC)."]}}